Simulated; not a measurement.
{"formula": "BaAl4O7", "space_group": "Pmn2_1", "property": "point defect", "of": {"defect": "Ba vacancy"}, "method": {"name": "r²SCAN supercell at one k-point, searched from several starting structures in PBEsol, corrected for its size, and set against HSE06's band edges", "program": "VASP 6.6.1, with our DFT code for the band edges and the permittivity, and pydefect 0.10.1 for the correction", "known_error": "This sort of defect wasn't checked systematically, but donors' levels deeper than 0.1 eV were 0.4 eV from measured ones on average, and anion vacancies' 0.6 eV, and localised holes were up to 0.8 eV too deep; formation energies were 0.5 eV off for Schottky and Frenkel pairs, nearly all in halides, and a like calculation of neutral oxygen vacancies was 0.8 eV off."}, "notes": ["Charges from +4 to −2 were calculated, in a supercell of 96 atoms whose images lie 10.3 Å apart. There, at one mean-value k-point, away from Γ, VASP relaxed 38 defect structures with PBEsol, and then, with r²SCAN, the best at each charge that the defect held. A relaxation stops, often at its first step in the second functional, once it is predicted to gain under 4 meV more in the first or 8 meV in the second, and that gain is counted. One that runs out of steps may have up to 50 meV left. The size correction (after Kumagai and Oba) uses a static permittivity of 9.0 to 12.8 by axis.", "The remaining notes are on the crystal's structure and ground state.", "The gap in r²SCAN is typically 20 to 30% too narrow, by our tests."], "caution": "Some of these results are doubtful; see the notes after them.", "structure": {"cell": {"a": 12.823, "b": 5.151, "c": 4.902}, "sites": [["Ba", "2a", 0, 0.1774, 0], ["Al", "4b", 0.1188, 0.6794, 0.4802], ["Al", "4b", 0.2495, 0.1781, 0.4708], ["O", "2a", 0, 0.7966, 0.3668], ["O", "4b", 0.1324, 0.735, 0.8288], ["O", "4b", 0.1365, 0.3515, 0.4076], ["O", "4b", 0.2232, 0.8641, 0.3259]], "relaxed_in": "r²SCAN", "starting_structure": "a calculated one from the Alexandria database"}, "values": {"host_band_gap_eV": 6.06, "stable_charges": null, "transition_levels": [{"charges": "0/-1", "above_valence_band_eV": null, "below_conduction_band_eV": null}, {"charges": "-1/-2", "above_valence_band_eV": 2.25, "below_conduction_band_eV": 3.81, "kind": "hole localised at the defect"}], "formation_energy_with_fermi_level_at_valence_band_top_eV": {"+2": 4.27, "0": null, "-1": 6.09, "-2": 8.34}, "formation_energy_with_fermi_level_in_mid_gap_eV": 2.28, "growth_for_these_energies": {"favours_the_defect": "most", "chemical_potentials_from_elements_at_0_K_eV": {"Ba": -5.6}, "in_equilibrium_with": ["the phases into which the crystal would decompose, in its place", "O₂ gas at 1000 K and 1 bar", "solid Ba₂Al₆O₁₁ (structure by analogy)", "solid Ba₇Al₆₄O₁₀₃ from the Materials Project"]}, "opposite_growth": {"chemical_potentials_from_elements_at_0_K_eV": {"Ba": -1.2}, "in_equilibrium_with": ["the phases into which the crystal would decompose, in its place", "solid Ba₂Al₆O₁₁ (structure by analogy)", "solid Ba₇Al₆₄O₁₀₃ from the Materials Project", "solid BaAl₄ from the Materials Project"], "adds_to_formation_energy_eV": 4.4}, "unpaired_electrons": {"-1": 1, "-2": 0}, "capture_of_a_carrier": {"charge_before": -1, "captures": "electron", "zero_phonon_line_eV": 3.81, "relaxation_energy_eV": 1.4, "mean_phonon_energy_meV": 74, "huang_rhys_factor": null, "classical_barrier_to_nonradiative_capture_eV": 1.04, "emission_peak_if_radiative_eV": 2.42, "emission_width_at_300_K_eV": 0.8}}, "ground_state": {"method": "r²SCAN", "program": "our DFT code", "energy_above_hull_meV_per_atom": 38, "magnetic_order": "none"}, "notes_on_the_results": {"notes": ["Aligned by the mean electrostatic potential, HSE06's valence-band top lies 0.82 eV below r²SCAN's, and its conduction-band bottom 0.17 eV above r²SCAN's, whose gap is 5.07 eV with the supercell's settings. Unless it is said below, a deep level stays put while those edges move, so its depth changes by that edge's shift.", "The level (0/−1) isn't given: a further hole may well be held like the one before it, but this method can't show how deeply. At the level (−1/−2) the hole is localised on a single O (one with 2 Al and 1 Ba neighbours). Its energy is taken from the orbital that it empties, in the distorted cell with that orbital filled, since r²SCAN would spread it out, and moves with the valence-band top from r²SCAN to HSE06.", "At a charge of −2, its 5 nearest O (at first 2.66 to 2.96 Å away) move by 0.2 to 0.4 Å outwards. At a charge of +2, one O atom nearby moves 2.4 Å, and then has 2 O at 1.48 Å. At a charge of −1 the defect has the localised hole. 86% of its orbital is on one O. The O's 2 bonds to Al, of 1.70 Å, lengthen by 0.10 Å, and its bond to Ba, of 3.39 Å, lengthens by 0.41 Å. The O moves 0.24 Å relative to those neighbours.", "These energies put the crystal 38 meV per atom above its competing phases of other formulas, so it is taken as level with them, which narrows the chemical potentials' range or fixes them.", "At a charge of −1 the defect can capture an electron from the conduction-band bottom, which frees 3.81 eV. The atoms then move, by 5.0 amu^½ Å in mass-weighted distance, and give 1.40 eV to phonons, so the emission peaks at 2.42 eV. Of that relaxation, 0.39 eV is the correction for the cell's size, mostly for the ions' polarisation beyond it. The motion and its forces are only those within the cell. By the forces that set off that motion, the phonons' mean energy is 74 meV, and so the Huang–Rhys factor is 19. That makes the band 0.76 eV wide at half its height in the cold, and 0.80 eV at 300 K. The two states' parabolas cross 1.0 eV up, which is the classical barrier to capture without light. Any error in HSE06's gap passes into these energies. Stiff modes rule the phonons' mean energy, and far softer ones the atoms' motion, so that Huang–Rhys factor can't be trusted. In our tests in GaN, this method's emission peaks were 0.15 to 0.9 eV too low.", "At a charge of +4 and +2 at least one starting structure didn't settle, or rearranged the whole cell, and is left out. At a charge of 0 or above, the vacancy's holes can bond the anions around it in many ways. So further starting structures brought those anions together, or moved one towards the empty site. The most promising new structures, if any, were also relaxed in r²SCAN, and count where it finds them clearly lower. A still lower one isn't ruled out.", "These further numbers aren't settled. A state at a charge of 0 isn't counted, since this method can't put a further, loosely held hole on the same footing as the trapped first one. If it is counted, then by r²SCAN's own states, at +4, +3, +2, +1, 0, −1 and −2, without the trapped one, the metastable (0/−1) lies 0.31 eV above the valence-band top, and (+1/−1) lies 0.91 eV above the valence-band top. A carrier in a wide orbital is counted from its band edge there, and moves with it from r²SCAN to HSE06. The energy of so spread a hole depends on the cell. At its one k-point, the perfect crystal's highest filled level lies 0.00 eV below the valence-band top.", "By this method a hole also traps itself in the perfect crystal, by 1.15 eV, so no more than the rest of its depth binds it to the defect. Whether a charge more positive than 0 is stable isn't known, since that turns on an energy that this method can't give.", "These numbers aren't settled, and are only for information. The charges that came out stable are +2, −1 and −2. With the Fermi level at the valence-band top, the formation energy came out at 4.99 eV at a charge of +1 and 5.87 eV or less at 0. A bound isn't a run's energy, but that of the next charge with a weakly bound carrier added. Counted from the valence-band top, the runs put the level (+2/−1) at 0.61 eV.", "O₂ is taken as no richer than at 1000 K and 1 bar, and all else is at 0 K. With the Fermi level less than 1.89 eV below the conduction-band bottom its energy is below zero, so it would form until it had pushed the Fermi level back.", "Only the nearest neighbours are listed, so longer bonds may be left out. HSE06 often makes so wide a gap too narrow, by a few tenths of an eV or, in the widest, by over 2 eV, so levels may lie further from one edge or both than is given, and one just inside the true gap may be missed. The edges' error also passes into the formation energies of charged states, and of those with a shallow or localised carrier.", "The remaining notes are on the crystal's structure and ground state.", "Another structure of this formula, one built by analogy with a form of SrAl₄O₇, in space group C2/c, lies 21 meV per atom below the crystal."]}, "run_times": {"this_property": ["Our DFT code, r²SCAN single point (24 atoms, 32 k-points): 23 s on 4 vCPUs (AMD EPYC).", "Our DFT code, HSE06 single point (24 atoms, 18 k-points): 61 s on 16 vCPUs (AMD EPYC).", "Our DFT code, r²SCAN single point with band energies (24 atoms, 64 k-points, bands at 4 k-points): 34 s on 4 vCPUs (AMD EPYC).", "Our DFT code, r²SCAN DFPT Γ-point phonons, permittivity and Born charges with their ground state (24 atoms, 32 k-points, further k-points of its own for the field's response): 64 s on 16 vCPUs (AMD EPYC).", "pydefect, finite-size charge corrections, 41 runs: 2 to 4 s each on 4 vCPUs, summing to 1.7 min.", "Its runs, timed or not, include those on the perfect crystal, and any on an element, but not those behind its hull of competing phases."]}}